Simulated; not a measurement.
{"formula": "NaFePO4", "space_group": "Pnma", "property": "lattice thermal conductivity", "of": {"temperature_K": 600}, "method": {"name": "the phonons' Boltzmann equation with three-phonon, four-phonon and isotope scattering but none by spins, and wave-like tunnelling between branches, on forces from r²SCAN+U", "program": "The DFT code, phono3py 4.13 and FourPhonon 1.3, with our own scripts for the force constants", "known_error": "In our tests near 300 K, some in PBEsol, crystals that were too anharmonic for this method or had imaginary modes came out at 0.3 to 4 times the measured value."}, "notes": ["The forces are those of the antiferromagnetic state that was calculated, at 0 K. Heat that the spins carry is left out, and so is their scattering of phonons. That scattering would lower the lattice's part, above all where the spins are disordered. In our test at 300 K, MnF₂, MnO and MnTe, and NiO and Fe₂O₃ with a U, came out at 0.7 to 1.4 times their measured conductivities, but Cr₂O₃ at 3.4 times.", "An element's sites are numbered in the order in which the structure lists them.", "Wavevectors q are in the reciprocal axes of the conventional cell.", "The remaining notes are on the crystal's structure and ground state.", "In our tests on oxides, the gap in r²SCAN with a U missed measured ones by 0.5 eV on average, and was about as often too wide as too narrow.", "r²SCAN+U can choose the wrong magnetic order, or give one to a crystal that really has none."], "caution": "Some of these results are doubtful; see the notes after them.", "values": {"conductivity_W_per_m_K": null}, "structure": {"cell": {"a": 9.005, "b": 6.854, "c": 5.034}, "sites": [["Na", "4c", 0.1499, 0.25, 0.4707], ["Fe", "4a", 0, 0, 0], ["P", "4c", 0.3245, 0.25, 0.9664], ["O", "4c", 0.1519, 0.25, 0.9557], ["O", "4c", 0.3838, 0.25, 0.2543], ["O", "8d", 0.1204, 0.5673, 0.3203]], "relaxed_in": "r²SCAN+U (U = 2.5 eV on Fe)", "starting_structure": "a measured one from the Crystallography Open Database"}, "ground_state": {"method": "r²SCAN+U", "program": "dft", "energy_above_hull_meV_per_atom": 0, "magnetic_order": "antiferromagnetic"}, "notes_on_the_results": {"notes": ["The conductivity isn't settled, since at 600 K the calculated widths of its phonons are on average 10.5% of their frequencies, and we trust this perturbation theory only up to 8%. Without four-phonon scattering, whose calculated rates are unsure once they are so high, the mean width would be 6.3%. The fitted force constants give no imaginary phonon.", "The solution itself came to 1.24 W/(m K), as a mean over directions. That and the figures below may be far off, and count as no values. In our tests, crystals that were too anharmonic mostly came out at 0.4 to 0.9 times their measured conductivities, but CuI at 4 times. The force constants were fitted to the forces in 50 randomly displaced supercells, with Born charges found by perturbation theory with PBEsol+U, on the crystal as relaxed in that, with a U of 3.5 eV on Fe.", "By direction, the solution came to 1.24 W/(m K) along a, 1.26 along b and 1.21 along c.", "The heat capacity is 3.31 MJ/(m³ K). In displacements as large as classical thermal motion's, the cubic forces are 20% of the harmonic ones. The strongest bonds set that figure, which says little of a loosely held atom. Over all the modes, most of which carry little heat, the phonons' widths are on average 10.5% of their frequencies, and would be 6.3% without four-phonon scattering. Four-phonon collisions make 32% of the scattering of those that carry the heat.", "Half of the heat is carried by phonons below 88 cm⁻¹, and nine tenths below 335, in a spectrum that reaches 1141 and whose widest gap runs from 632 to 938. Half is carried by free paths of over 1.1 nm, in modes that hold 1.4% of the heat capacity. Half is carried by phonons that are faster than 2.6 km/s, and half by those that live longer than 0.52 ps. These medians follow whichever modes still carry the heat, so more scattering can raise them.", "By frequency, in steps of 100 cm⁻¹ from zero, the shares of the heat are 53, 24, 12, 2, 1, 2, 1, 0, 0 and 1%, with 5% above 1000. By branch, counted from the lowest at each wavevector, the first 6 carry 10, 23, 18, 2, 1 and 1%, and the other 78 together 45%.", "These are the 8 modes with the largest shares of the heat on this mesh of 225 wavevectors, each with its number of equivalent wavevectors, its frequency, speed and lifetime, and their joint share: branch 3 at q = (1/5, 0, 0), ×2, 51 cm⁻¹, 6.7 km/s, 3.8 ps, 6.1%; branch 2 at q = (1/5, 0, 0), ×2, 28 cm⁻¹, 3.7 km/s, 7.2 ps, 3.5%; branch 2 at q = (1/5, 1/5, 1/9), ×8, 55 cm⁻¹, 3.6 km/s, 1.7 ps, 3.0%; branch 2 at q = (1/5, 1/5, 0), ×4, 46 cm⁻¹, 3.5 km/s, 2.5 ps, 2.5%; branch 2 at q = (0, 0, 1/9), ×2, 28 cm⁻¹, 3.8 km/s, 4.6 ps, 2.3%; branch 2 at q = (0, 1/5, 1/9), ×4, 45 cm⁻¹, 3.8 km/s, 2.1 ps, 2.3%; branch 1 at q = (1/5, 0, 0), ×2, 26 cm⁻¹, 3.5 km/s, 5.1 ps, 2.2%; branch 3 at q = (0, 1/5, 0), ×2, 62 cm⁻¹, 5.7 km/s, 1.2 ps, 2.1%. The modes nearest Γ also stand for the longer waves that the mesh misses, so their shares, and those of the lowest frequencies, depend on the mesh. The four-phonon rates are sampled at random, so the lifetime and share of a mode that is scattered mostly that way can be far off.", "It would be 28% higher without four-phonon scattering, the same with one isotope of each element, and the same by relaxation times, which treat every collision as resisting the flow. Tunnelling between modes gives 58% of it, or 0.71 W/(m K), which is left out of the shares of the heat above. Our own correction for the longest sound waves, which phono3py's mesh samples poorly, gives 6% of the conductivity. In grains of 100 nm, whose walls scatter every phonon, it is 1.21 W/(m K), or 98% as much. That includes 0.71 W/(m K) of tunnelling, which was calculated again with the walls' scattering added to the modes' widths. Of the heat in those grains, tunnelling aside, half is carried below 99 cm⁻¹ and nine tenths below 345, and the lowest three branches carry 48%. With tunnelling, the conductivity within such a grain is 1.18 W/(m K) along a, 1.25 along b and 1.19 along c. Tunnelling isn't calculated again for the mean values without four-phonon scattering and with one isotope of each element, but is held at 0.71 W/(m K).", "By the fitted force constants, the lowest optical mode at Γ is 85 cm⁻¹, with 87% of its kinetic energy on Fe and 10% on O; and the lowest mode of the waves that double the cell, at q = (0, 0, 1/2), is 36 cm⁻¹, with 48% of its kinetic energy on Fe, 27% on O (21% on O3) and 18% on Na. Under 40 cm⁻¹ the fit can be off by tens of cm⁻¹, and can hide a weak instability. A mode can be low because its atoms are heavy, so these shares needn't show which atom is held most loosely.", "At 600 K its phonons are strongly damped. Heat then also shifts their frequencies, which is left out, and can change the value by a third or more.", "A separate calculation of its harmonic spectrum, by frozen waves, found no imaginary mode at its own wavevectors.", "The remaining notes are on the crystal's structure and ground state.", "The lowest calculated mixture of competing phases rests on the fitted energy of Fe, with which that metal's compounds are usually off by 0.1 eV for each of its atoms, and seldom by over 0.3. Alloys and other metal-rich compounds of Fe are left out in r²SCAN+U, and one of them might lower the mixture."]}, "run_times": {"this_property": ["Drawing of randomly displaced supercells: 4 s on 4 vCPUs (AMD EPYC).", "r²SCAN+U single point, 54 runs (spin-polarised): from 24 s (84 atoms, 4 k-points) to 2.2 min (112 atoms, 2×2×2 k-mesh) on 16 vCPUs (AMD EPYC), summing to 46 min.", "PBEsol+U single point, 2 runs (28 atoms, 36 k-points, spin-polarised): 21 to 26 s each on 4 vCPUs (AMD EPYC).", "PBEsol+U single point (28 atoms, 120 k-points, spin-polarised): 21 s on 16 vCPUs (AMD EPYC).", "PBEsol+U search for the lowest filling of the orbitals (28 atoms, 12 k-points, spin-polarised, light settings): 51 s on 4 vCPUs (AMD EPYC).", "PBEsol+U relaxation (28 atoms, 36 k-points, spin-polarised, 6 steps): 20 s on 16 vCPUs (AMD EPYC).", "PBEsol+U single point with band energies, 2 runs (28 atoms, 120 k-points, spin-polarised): 20 s (bands at 25 k-points) and 34 s (bands at 93 k-points) on 16 vCPUs (AMD EPYC).", "PBEsol+U DFPT permittivity and Born charges with their ground state (28 atoms, 36 k-points, further k-points of its own for the field's response, spin-polarised): 4.2 min on 16 vCPUs (Intel Xeon).", "phono3py and FourPhonon, phonon Boltzmann transport with three-phonon scattering and randomly sampled four-phonon processes, after a fit of force constants to given forces (28 atoms, 225 three-phonon q-points): 4.3 min on 16 vCPUs (AMD EPYC).", "Together these used 15 vCPU-hours."]}}